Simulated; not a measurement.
{"formula": "Rb2LiRh3F12", "space_group": "R-3m", "property": "effective masses", "method": {"name": "r²SCAN without spin–orbit coupling or phonons, as the bare bands' conductivity masses, averaged over each edge's carriers at 300 K", "program": "The DFT code and BoltzTraP2 26.3.1"}, "notes": ["A carrier's mass is the harmonic mean over directions.", "The distance to the next band is the least at one k-point, among the states within 0.1 eV of the edge.", "Values are capped at 50 mₑ. A heavier mass is only rough, and the interpolation's noise can make it far too light.", "Coordinates of k are in the reciprocal axes of the conventional cell.", "The remaining notes are on the crystal's structure and ground state.", "In our tests on compounds of Rh, Ir, Pd, Pt or Au with oxygen or a halogen, the gap in r²SCAN was typically 30 to 50% narrower than HSE06's, which may itself be too wide."], "caution": "Some of these results are doubtful; see the notes after them.", "values": {"electron_mass_mₑ": 8.3, "electron_masses_by_direction_mₑ": {"in the ab plane": 5.6, "along c": "over 50"}, "electron_density_of_states_mass_mₑ": 19, "effective_density_of_conduction_states_at_300_K_per_cm3": 2.1e+21, "conduction_bottom_at": "zone-boundary point k = (0, 0, 1.5)", "distance_to_the_next_conduction_band_eV": 0.0, "hole_mass_mₑ": 11, "hole_masses_by_direction_mₑ": {"in the ab plane": 8.4, "along c": 29}, "hole_density_of_states_mass_mₑ": 13, "effective_density_of_valence_states_at_300_K_per_cm3": 1.2e+21, "valence_top_at": "zone-boundary point k = (0, 0, 1.5)", "distance_to_the_next_valence_band_eV": 0.01}, "structure": {"cell": {"a": 7.197, "c": 18.016}, "sites": [["Rb", "6c", 0, 0, 0.3606], ["Li", "3a", 0, 0, 0], ["Rh", "9d", 0.5, 0, 0.5], ["F", "18h", 0.1352, 0.8648, 0.9398], ["F", "18h", 0.1377, 0.8623, 0.1937]], "relaxed_in": "r²SCAN", "starting_structure": "a calculated one from the Alexandria database"}, "ground_state": {"method": "r²SCAN", "program": "dft", "energy_above_hull_meV_per_atom": 17, "magnetic_order": "none"}, "notes_on_the_results": {"notes": ["Electrons, whose edge lies at the zone-boundary point k = (0, 0, 1.5): 5.57 mₑ in the ab plane and 800 along c, with a harmonic mean of 8.33. Their density-of-states mass, with all bands and valleys, is 19.0 mₑ. Two bands meet at the edge, to within 5 meV.", "The gap of these bands, 1.72 eV, is well under HSE06's with spin–orbit coupling, 3.42, but HSE06 can overstate the gaps of such compounds, so either may be the nearer."], "on_the_method": {"known_error": "We have no test on bands as narrow as its electrons' and holes', whose masses depend strongly on the functional, and whose real carriers often hop as small polarons."}}, "run_times": {"this_property": ["r²SCAN single point with band energies, 2 runs (18 atoms, 50 k-points): 11 s (bands at 1 k-point) and 21 s (bands at 32 k-points) on 4 vCPUs (Intel Xeon).", "r²SCAN single point with band energies, 3 runs (18 atoms, 50 k-points): from 13 s (bands at 181 k-points) to 33 s (bands at 320 k-points) on 16 vCPUs (Intel Xeon), summing to 72 s.", "BoltzTraP2, band interpolation and Boltzmann transport (18 atoms, 8 bands, 189 irreducible k-points): 5 s on 4 vCPUs (AMD EPYC).", "Together these used 22 vCPU-minutes."]}}